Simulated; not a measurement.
{"formula": "SrCaAu2Al2", "space_group": "P-3m1", "property": "electric field gradients and quadrupole couplings", "method": {"name": "r²SCAN", "program": "dft", "known_error": "These runs use's own PAW data, which differ from the ground state's."}, "notes": ["The gradients are for atoms at rest. Vzz is the tensor's principal value of largest size. A coupling is the size of eQVzz/h, for the isotope's tabulated quadrupole moment Q (Stone, IAEA, INDC(NDS)-0833, 2021).", "Spin–orbit coupling is left out, which can move the gradients at and beside Au. In our tests it moved some heavy elements' by next to nothing, and Bi's in Bi₂Se₃ by over half."], "caution": "Some of these results are doubtful; see the notes after them.", "values": {"sites": {"Sr": {"Vzz_1e21_V_per_m2": -4.06, "asymmetry": 0.0, "isotope": "87Sr", "quadrupole_coupling_size_MHz": 29.9, "highest_NQR_line_MHz": 4.99}, "Ca": {"Vzz_1e21_V_per_m2": 0.23, "asymmetry": 0.0, "isotope": "43Ca", "quadrupole_coupling_size_MHz": 0.227, "highest_NQR_line_MHz": 0.049}, "Au": {"Vzz_1e21_V_per_m2": 29.5, "asymmetry": 0.0, "Vzz_axis": "along c", "isotope": "197Au", "quadrupole_coupling_size_MHz": 390, "highest_NQR_line_MHz": 195}, "Al": {"Vzz_1e21_V_per_m2": 4.54, "asymmetry": 0.0, "isotope": "27Al", "quadrupole_coupling_size_MHz": 16.1, "highest_NQR_line_MHz": 4.82}}}, "structure": {"cell": {"a": 4.534, "c": 8.017}, "sites": [["Sr", "1a", 0, 0, 0], ["Ca", "1b", 0, 0, 0.5], ["Au", "2d", "1/3", "2/3", 0.283], ["Al", "2d", "1/3", "2/3", 0.7158]], "relaxed_in": "r²SCAN", "starting_structure": "a calculated one from the Alexandria database"}, "ground_state": {"method": "r²SCAN", "program": "dft", "energy_above_hull_meV_per_atom": 62, "magnetic_order": "none"}, "notes_on_the_results": {"notes": ["By Löwdin's projections in the DFT code, Au's d orbitals hold 9.59 electrons, and dxy + dx²−y² − (dxz + dyz)/2 − dz² is −0.06, with z along the axis of Vzz. These counts move charge from anions to cations, so they compare only between sites with like neighbours, and to about 0.03 electron. A positive imbalance makes Vzz more positive, but uneven p orbitals, which aren't counted, often outweigh it.", "The gradient at Au is less sure than the known error says. Those of linear gold(I) were 11 to 38% too small, and those of square-planar gold(III) up to 1.9 mm/s off, most of all where the measured one is near zero.", "At Sr, Ca and Al, a coarser mesh of k-points may change the gradient by up to a quarter, or by 0.04 × 10²¹ V/m² where it is small."]}, "run_times": {"this_property": ["r²SCAN single point with electric field gradients (6 atoms, 3,240 k-points): 92 s on 4 vCPUs (Intel Xeon).", "r²SCAN single point with electric field gradients on a coarser k-mesh as a check (6 atoms, 1,536 k-points): 30 s on 4 vCPUs (Intel Xeon).", "r²SCAN single point (6 atoms, 847 k-points): 15 s on 4 vCPUs (AMD EPYC).", "Together these used 9.1 vCPU-minutes."]}}